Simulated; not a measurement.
{"formula": "Bi2Ga4O9", "space_group": "Pbam", "property": "relaxed structure and ground state", "method": {"name": "BEEF-vdW", "program": "VASP 6.6.1", "in_general": "The crystal is relaxed with density functional theory in VASP, a plane-wave PAW code, using BEEF-vdW, a nonlocal van der Waals functional that was trained on molecules, solids and surfaces, with spin. DFT starts from a learned potential's guess (PET-MAD or PET-OMat) where that lies near the starting structure, and from the starting structure too where the guess goes far. A few collinear magnetic orders are tried wherever a moment survives, and the relaxation keeps the starting symmetry unless such an order lowers it. All this is at 0 K, for perfectly ordered crystals, without zero-point energy, spin–orbit coupling or a Hubbard U. VASP gives the energies, forces and stresses, and our own optimiser moves the atoms and the cell, with the stress corrected for the finite cutoff.", "caveats": ["Spin–orbit coupling, which is left out, may narrow this gap. In our tests on 266 insulators with bismuth, pooled over methods from PBE and r²SCAN to hybrids and G₀W₀, it took 0.45 eV off the gap in the median, and up to 1.7."]}, "structure": {"cell": {"a": 8.09, "b": 8.508, "c": 6.023}, "sites": [["Bi", "4g", 0.1781, 0.3242, 0], ["Ga", "4e", 0, 0, 0.2588], ["Ga", "4h", 0.1486, 0.6616, 0.5], ["O", "2d", 0, 0.5, 0.5], ["O", "4g", 0.1486, 0.0647, 0], ["O", "4h", 0.1331, 0.0898, 0.5], ["O", "8i", 0.1268, 0.7897, 0.2435]], "relaxed_in": "BEEF-vdW", "starting_structure": "a measured one from the Crystallography Open Database", "before_relaxation": {"space_group": "Pbam", "cell": {"a": 7.93, "b": 8.305, "c": 5.898}, "sites": [["Bi", "4g", 0.1744, 0.3284, 0], ["Ga", "4e", 0, 0, 0.2588], ["Ga", "4h", 0.1482, 0.6622, 0.5], ["O", "2d", 0, 0.5, 0.5], ["O", "4g", 0.1471, 0.0722, 0], ["O", "4h", 0.1341, 0.0935, 0.5], ["O", "8i", 0.1305, 0.7922, 0.2432]]}}, "values": {"volume_Å3_per_atom": 13.82, "density_g_per_cm3": 6.74, "formation_energy_eV_per_atom": -1.635, "band_gap_eV": 2.96, "least_direct_gap_eV": 2.98, "magnetic_order": "none"}, "measured": ["Measured at 300 K: a = 7.930 Å, b = 8.305 Å and c = 5.898 Å (Liu et al., Inorganic Chemistry, 2015; COD 4342602). The relaxed volume is 6.7% larger. In the measured cell, the relaxed fractional coordinates put every atom within 0.07 Å of its measured place."], "notes_on_the_results": {"notes": ["Relaxed Bi₂Ga₄O₉: space group Pbam, 30 atoms in the primitive cell, 13.82 Å³ per atom, 6.74 g/cm³", "Neighbours: Bi has 6 O (4 at 2.17 to 2.48 and 2 at 3.03 Å) [4 more O at 3.63 to 3.66 Å]. Ga1 has 6 O (2 at 1.96, 2 at 2.04 and 2 at 2.06 Å) [GaO₆ octahedron, angles 81 to 98°]. Ga2 has 4 O (1 at 1.83, 1 at 1.87 and 2 at 1.90 Å) [GaO₄ tetrahedron, angles 106 to 112°]. O1 has 2 Ga at 1.83 Å (180° apart). O2 has 2 Ga at 2.04 Å and 2 Bi at 2.22 and 2.48 Å. O3 has 3 Ga (1 at 1.87 and 2 at 1.96 Å). O4 has 2 Ga at 1.90 and 2.06 Å and 2 Bi at 2.17 and 3.03 Å. The shortest Ga–Ga distance is 2.91 Å and Bi–Ga 3.38 Å.", "Formation energy: −1.635 eV per atom, from rhombohedral Bi (space group R-3m), α-Ga (space group Cmce) and O₂ molecules.", "Magnetism: no moments survive from a start with parallel spins.", "Band gap (BEEF-vdW): 2.96 eV, indirect, from a point near k = (0.42, 0.11, 0) to the zone-boundary point k = (0, 0, 0.5). The least direct gap is 2.98 eV, at the zone-boundary point k = (0, 0, 0.5). Spin–orbit coupling, which is left out, may narrow this gap. In our tests on 266 insulators with bismuth, pooled over methods from PBE and r²SCAN to hybrids and G₀W₀, it took 0.45 eV off the gap in the median, and up to 1.7. Here k is in the reciprocal axes of the conventional cell."]}, "run_times": {"this_calculation": ["VASP, BEEF-vdW single point, 2 runs (30 atoms): 2.1 min (3×3×3 k-mesh, spin-polarised, light settings) and 4.8 min (54 k-points) on 32 vCPUs (AMD EPYC).", "The learned potential PET-OMat, finite-difference Hessian to precondition DFT's relaxation (30 atoms): 12 s on 4 vCPUs (AMD EPYC).", "VASP, BEEF-vdW relaxation (30 atoms, 3×3×3 k-mesh, 4 steps): 7.7 min on 32 vCPUs (AMD EPYC).", "VASP, BEEF-vdW single point with band energies (30 atoms, 24 k-points, bands at 62 k-points): 10 min on 32 vCPUs (AMD EPYC).", "Together these used 13 vCPU-hours."]}}